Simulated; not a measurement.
{"property": "core-level binding energies and their shifts (XPS)", "surface": "fluorinated MgO(111), with 13.1 bridging F per nm²", "species": "The face's own top atoms, with nothing added.", "structure_from": "r²SCAN+rVV10 in our DFT code relaxed it.", "series": ["Core levels of fluorinated crystalline oxides, changing the oxide"], "slab": "The slab was cut from the bulk crystal, with 3 layers of Mg, of which the lowest is held. Its outer plane is of F. Its back has the same ending, which is held too. Here its cell has 24 F, 36 Mg and 24 O in all, on 0.91 nm².", "definition": "A binding energy is the energy that takes one electron out of that atom's core shell, with the other electrons relaxed and the nuclei held, as in the main line of an X-ray photoelectron spectrum (XPS). It counts from the clean face's vacuum level, with the substrate's own lines held where they are on the clean face, as spectra are aligned in practice. A measured spectrum counts from the sample's Fermi level, and so lies several eV lower, so it's the distances between the lines here, the substrate's included, that compare with one. A shift is this line less the other, so that a positive one is a higher binding energy. Its initial-state part is the change in the depth of the shell's Kohn–Sham level without a hole, and its final-state part is the rest, which is negative where the hole is better screened. Satellites, multiplets and vibrations are left out.", "method": "Plane-wave PAW DFT in VASP 6.6.1, in r²SCAN, HSE06 and PBEsol, all on that one structure, with a cutoff of 450 eV, real-space projectors, Gaussian smearing of 0.05 eV, the Γ point, and the Coulomb kernel cut off across the vacuum. The PAW files are F, Mg_GW and O. Each energy is the difference of two self-consistent total energies, with and without the hole (ΔSCF). The hole is spherical and has no spin, and the rest of the core is frozen. The runs have no spin. The electron leaves the slab. Our own classical correction turns the thin slab, with a hole in every cell, into a thick solid with one hole. It treats the hole as a charge in a layered dielectric (after Komsa and Pasquarello, Phys. Rev. Lett. 110, 095505, 2013), whose permittivity is the slab's own answer to a field in r²SCAN. With a hole the bands' fillings are held, with few or no empty bands, so VASP's warnings of too few bands and of their order are expected. The energy is minimised until a step gains under 3 meV, or for at most 16 steps (twice, if those still gain over 30), in PBEsol from the ground state's orbitals, and then in each other functional from the last one's. That aims at the state which grows out of the ground state, though where the hole pulls an empty level down, electrons can drift into it. Charges are Bader's, from critic2, and count the hole's own. They're only a rough guide to a shift, since a hole makes its atom's basin swell, and the border between two atoms of one element moves easily. A bond here is a distance within about 0.4 Å of the sum of two covalent radii.", "scale": "The calculation gives only differences, so each functional is made to match one measured line of each element, which no shift depends on: F 1s at 694.31 eV in HF gas (as given by Beach, 1985); Mg 2p3/2 at 49.5 eV from the Fermi level in magnesium (as given by the X-Ray Data Booklet), with HSE06 made to match r²SCAN on MgCp2 gas instead; O 1s at 539.9 eV in H2O gas (as given by Ozaki et al., 2016). ", "known_errors": "Our lab check was on OH, water and small molecules on oxides, half of them on TiO₂. r²SCAN missed 14 measured shifts between two lines of one element in one sample by 0.30 eV on average, or 11% of their mean size (HSE06 by 0.31 eV and PBEsol by 0.29 eV), and by 1.1 at most, and had the right sign in 14 of the 14 of 0.2 eV or more. It missed 4 distances between lines of unlike elements by 0.34 eV on average, or 0.16% (HSE06 by 0.26 eV and PBEsol by 0.53 eV), and by 0.5 at most. That met our own marks. It had no case like this one, with such a species on this sort of substrate, so these values' errors may be larger. The scale of Mg is set in a metallic crystal, and carries over to other materials less well. On such scales r²SCAN's binding energies of gases were off from measurements by -0.1 to +0.1 eV for Sn, -1.2 to -0.3 eV for Ti, -1.1 to -0.3 eV for Cr, +0.3 to +0.4 eV for Fe and +0.2 to +0.9 eV for Co (at most 0.3%), and no other element was tested. A distance between such a line and another element's has that error too, and shifts between like compounds should be surer. On the molecules by which we chose the PAW files, r²SCAN's shifts differed on average from those of all-electron PySCF, whose whole core relaxes, by 0.03 eV for F (3%; 8 molecules; 0.01 eV in the final-state part alone), 0.29 eV for Mg (12%; 4 molecules; 0.07 eV in the final-state part alone) and 0.03 eV for O (2%; 8 molecules; 0.05 eV in the final-state part alone). In tests on a few insulators and semiconductors, a line moved by 0.03 eV on average and 0.16 at most with the holes twice as far apart, at the same coverage (21 holes, in PBEsol); by 0.03 eV on average and 0.10 at most with a thicker slab (9 holes, in PBEsol); by 0.01 eV on average and 0.08 at most with a finer k-mesh (15 holes, in PBEsol); by 0.03 eV on average and 0.13 at most with a cutoff of 600 eV and exact projectors (9 holes, in r²SCAN). Between our thin slabs of one compound, the distance of the substrate's own lines from each other varies by up to about 0.4 eV (0.7 in SrTiO₃). A line also depends on its structure: bonds 0.02 Å shorter moved one molecule's Hf 4f by 0.22 eV.", "substrate": {"about": "Its own lines are of a hole on one atom near the clean slab's middle, which is only 3 Å under its outermost atoms, moved by their initial-state shifts to the mean of that element's atoms there.", "binding_energy_eV": {"Mg 2p3/2": {"r²SCAN": 55.93, "HSE06": 56.08, "PBEsol": 55.66}, "O 1s": {"r²SCAN": 536.69, "HSE06": 536.66, "PBEsol": 536.72}}, "electronic_permittivity_in_the_slab's_middle_in_r²SCAN": 2.8}, "lines": [{"line": "F 1s", "atom": "F1", "which_is": "F bonded to 3 Mg", "atoms_like_it_with_itself": 12, "bond_lengths_ang": {"Mg": [1.96, 1.96, 1.96]}, "height_over_the_clean_face's_outermost_heavy_atom_ang": 0.0, "binding_energy_eV": {"r²SCAN": 692.2, "HSE06": 692.09, "PBEsol": 692.08}, "in_r²SCAN": {"bader_charge_without_and_with_the_hole_e": [-0.86, -0.01], "correction_for_the_hole's_images_already_included_eV": 2.82}}, {"line": "Mg 2p3/2", "atom": "Mg2", "which_is": "Mg bonded to 3 F and 3 O", "atoms_like_it_with_itself": 12, "bond_lengths_ang": {"F": [1.96, 1.96, 1.96], "O": [2.1, 2.1, 2.1]}, "height_over_the_clean_face's_outermost_heavy_atom_ang": -1.0, "binding_energy_eV": {"r²SCAN": 56.68, "HSE06": 56.84, "PBEsol": 56.4}, "shifts": [{"from": "the substrate's own line", "eV": {"r²SCAN": 0.75, "HSE06": 0.76, "PBEsol": 0.74}, "initial-state_part_in_r²SCAN_eV": 0.31, "final-state_part_in_r²SCAN_eV": 0.44}], "in_r²SCAN": {"bader_charge_without_and_with_the_hole_e": [1.69, 2.35], "correction_for_the_hole's_images_already_included_eV": 2.69}}, {"line": "O 1s", "atom": "O3", "which_is": "O bonded to 6 Mg", "atoms_like_it_with_itself": 12, "bond_lengths_ang": {"Mg": [2.1, 2.1, 2.1, 2.1, 2.1, 2.1]}, "height_over_the_clean_face's_outermost_heavy_atom_ang": -2.2, "binding_energy_eV": {"r²SCAN": 536.69, "HSE06": 536.66, "PBEsol": 536.72}, "why_no_shift": "In this thin slab it's one of the atoms that set the substrate's own line.", "in_r²SCAN": {"bader_charge_without_and_with_the_hole_e": [-1.66, -0.93], "correction_for_the_hole's_images_already_included_eV": 2.57}}], "agreement_of_the_functionals": {"shifts_whose_sign_they_agree_on": 1, "shifts_whose_sign_they_disagree_on": 0, "their_mean_span": "0.02 eV, or 3% of the shifts' mean size"}, "structure": {"about": "In Å, with z along the outward normal. The atoms with lines are numbered, and the slab's nearest atoms follow.", "cell_ang": [[10.276, 0.0, 0.0], [-5.138, 8.899, 0.0], [0.0, 0.0, 17.0]], "atoms": ["F1 0.00 0.00 0.00", "Mg2 3.42 0.00 -0.96", "O3 -0.86 1.48 -2.18", "Mg 0.86 1.48 -0.96", "Mg 0.86 -1.48 -0.96", "Mg -1.71 0.00 -0.96", "F 2.57 1.48 0.00", "F 2.57 -1.48 0.00", "F 5.14 0.00 0.00", "Mg -2.57 1.48 -3.39", "Mg 0.00 2.97 -3.39", "Mg 0.00 0.00 -3.39", "O 4.28 -1.48 -2.18", "O 1.71 0.00 -2.18", "O 4.28 1.48 -2.18", "Mg -1.71 2.97 -0.96", "O -0.86 -1.48 -2.18", "F 0.00 2.97 0.00", "F -2.57 1.48 0.00", "O 0.86 1.48 -4.60", "O -1.71 2.97 -4.60", "O -1.71 0.00 -4.60", "Mg 2.57 -1.48 -3.39", "Mg 5.14 0.00 -3.39", "Mg 2.57 1.48 -3.39", "O -3.42 0.00 -2.18", "O -0.86 4.45 -2.18"]}, "run_times": ["the ground state of a slab in VASP, in PBEsol and then r²SCAN and then HSE06, with its answer to a field (84 atoms): 343 s on 16 vCPUs (Intel Xeon).", "a core hole of a slab in VASP, in PBEsol and then r²SCAN and then HSE06, 5 runs (84 atoms): 187 to 271 s each on 16 vCPUs (AMD EPYC, Intel Xeon)."]}